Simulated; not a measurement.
{"formula": "Ag3GeO4", "space_group": "P-43n", "property": "Bader charges", "method": {"name": "r²SCAN, with Bader's analysis of the density", "program": "our DFT code", "known_error": "In our tests on over 100 crystals, our DFT code's and VASP's mean charges of an element differed by 0.01 e in the median, and by about 0.3 e at most, in perchlorates, where our DFT code's match a calculation with all the electrons."}, "notes": ["A Bader charge is not an oxidation state: in a salt it's usually smaller, and in an alloy it also counts how the atoms share the space.", "Our own script averages the atoms' charges, and gives any maximum of the density on a bond between two like atoms of a non-metal or metalloid to those atoms.", "Electrons between the atoms, as in an electride, count as an atom's unless the density has a maximum there.", "The remaining notes are on the crystal's structure and ground state.", "Without a U, r²SCAN can turn an insulating oxide or halide with moments into a metal.", "r²SCAN can give a metal moments that are too large, or that the real one lacks, and can choose the wrong order."], "caution": "The crystal's structure or ground state is in some doubt; see the notes after the results.", "structure": {"cell": {"a": 6.029}, "sites": [["Ag", "6c", 0.25, 0.5, 0], ["Ge", "2a", 0, 0, 0], ["O", "8e", 0.1696, 0.1696, 0.1696]], "relaxed_in": "r²SCAN", "starting_structure": "a calculated one, made by putting other elements into a structure from the Materials Project or the Crystallography Open Database and relaxing it with the learned potential PET-OMat"}, "values": {"mean_charges_e": {"Ag": 0.75, "Ge": 2.39, "O": -1.16}, "mean_basin_volumes_Å3": {"Ag": 17.3, "Ge": 7.8, "O": 12.4}}, "ground_state": {"method": "r²SCAN", "program": "our DFT code", "energy_above_hull_meV_per_atom": 21, "magnetic_order": "ferromagnetic"}, "notes_on_the_results": {"notes": ["The remaining notes are on the crystal's structure and ground state.", "The Ag ions lie on a symmetry axis and, by a rough count from the net moment, may have their d level partly filled, and no run started from a Jahn–Teller distortion that alternates from ion to ion. So r²SCAN could have missed a gap that needs such a distortion, or an order of the orbitals or charges."]}, "run_times": {"this_property": ["Our DFT code, r²SCAN single point with Bader charges (16 atoms, 500 k-points, spin-polarised): 26 s on 16 vCPUs (AMD EPYC)."]}}